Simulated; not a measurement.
{"formula": "V5S6", "space_group": "P-31c", "property": "electronic permittivity and Born charges", "method": {"name": "HSE06 perturbation theory, with the ions held, on the structure from r²SCAN, in its magnetic order and averaged over that order's domains", "program": "dft", "known_error": "In our tests of HSE06 on 15 magnetic insulators, beside four in which it gave no value or didn't finish, the electronic permittivity was typically 6% from the measured one, and no crystal's mean error was much over 10%, except in two compounds of Eu, whose values were 20 and 51% too high."}, "notes": ["HSE06, or a U, can also open a gap in a crystal that is really a metal, and an insulator's response then doesn't apply to it.", "The indices and the reflectance, at normal incidence, hold well below the gap and above the vibrations, and the polarisability is by Clausius and Mossotti's relation. A single permittivity is a mean over directions, and the single index and the reflectance follow from the mean electronic permittivity. The principal indices are listed lowest first, and the birefringence is their spread.", "Tensors have x along a and y in the plane of a and b, and a Born tensor is that of the atom at its site's listed position, with a row for each direction of the field. An element's sites are numbered in the structure's order.", "The structure's stability wasn't tested in HSE06.", "The remaining notes are on the crystal's structure and ground state.", "A non-collinear magnetic order, of which none was calculated, may be lower.", "Without a U, r²SCAN can turn an insulating sulfide or selenide with moments into a metal, as r²SCAN did GaV₄S₈ in our tests, though most such metals had no gap in HSE06 either.", "r²SCAN can give a metal moments that are too large, or that the real one lacks, and can choose the wrong order.", "r²SCAN's large moments on V made several metals' volumes over 5% too large in our tests."], "caution": "Some of these results are doubtful; see the notes after them.", "structure": {"cell": {"a": 5.998, "c": 11.537}, "sites": [["V", "2a", 0, 0, 0.25], ["V", "2b", 0, 0, 0], ["V", "2c", "1/3", "2/3", 0.25], ["V", "4f", "1/3", "2/3", 0.5058], ["S", "12i", 0.0041, 0.336, 0.124]], "relaxed_in": "r²SCAN", "starting_structure": "a guess, made by putting other elements into another crystal's structure, and relaxing or resizing it with learned potentials"}, "values": {"electronic_permittivity": 15.5, "refractive_index": 3.94, "principal_refractive_indices": [3.124, 3.124, 5.195], "birefringence": 2.071, "reflectance_below_the_gap": 0.354, "electronic_polarisability_Å3_per_formula_unit": 35.6, "electronic_permittivity_tensor": [[9.76, 0, 0], [0, 9.76, 0], [0, 0, 27.0]], "born_charges_e": [{"site": "V1", "mean": -0.21, "tensor": [[0.74, 0, 0], [0, 0.74, 0], [0, 0, -2.12]]}, {"site": "V2", "mean": 4.57, "tensor": [[3.01, 0.32, 0], [-0.32, 3.01, 0], [0, 0, 7.69]]}, {"site": "V3", "mean": 5.72, "tensor": [[2.58, 0, 0], [0, 2.58, 0], [0, 0, 12.0]]}, {"site": "V4", "mean": -0.27, "tensor": [[1.23, 0.09, 0], [-0.09, 1.23, 0], [0, 0, -3.27]]}, {"site": "S", "mean": -1.59, "tensor": [[-0.93, -0.04, -0.32], [-0.02, -2.0, -0.36], [-0.99, -1.45, -1.84]]}]}, "ground_state": {"method": "r²SCAN", "program": "dft", "energy_above_hull_meV_per_atom": 0, "magnetic_order": "ferrimagnetic", "kind_of_order_is_decided_in_this_method": false}, "notes_on_the_results": {"notes": ["Those differ slightly, which adds to the error of any difference between the runs, and can by itself fail a check.", "The field's first k-mesh was too coarse, so HSE06's response is from a finer one.", "The crystal has no gap in r²SCAN, and a separate run found one of 0.44 eV in HSE06.", "Where the gap without exact exchange is narrow or closed, as it is here, HSE06's electronic permittivity can be far off.", "The remaining notes are on the crystal's structure and ground state.", "The magnetic order is undecided, since the lowest states are too close to rank with confidence.", "In its magnetic order, a distortion shifts atoms by up to 0.01 Å, which is averaged out in the structure that is given."]}, "run_times": {"this_property": ["HSE06 single point (22 atoms, 32 k-points, spin-polarised): 2.1 min on 16 vCPUs (AMD EPYC).", "HSE06 DFPT permittivity and Born charges with their ground state (22 atoms, 32 k-points, spin-polarised): 73 min on 32 vCPUs (AMD EPYC).", "PBEsol+U single point, 4 runs (22 atoms, 32 k-points, spin-polarised): from 20 s (light settings) to 41 s on 4 vCPUs (AMD EPYC), summing to 2.0 min.", "PBEsol+U single point (22 atoms, 324 k-points, spin-polarised): 66 s on 16 vCPUs (AMD EPYC).", "PBEsol+U search for the lowest filling of the orbitals, 2 runs (22 atoms, 12 k-points, spin-polarised, light settings): 16 to 23 s each on 4 vCPUs (AMD EPYC).", "PBEsol+U single point with band energies, 2 runs (22 atoms, 324 k-points, spin-polarised): 45 s (bands at 29 k-points) and 73 s (bands at 72 k-points) on 16 vCPUs (AMD EPYC).", "HSE06 DFPT permittivity and Born charges with their ground state (22 atoms, 108 k-points, further k-points of its own for the field's response, spin-polarised): 70 min on 32 vCPUs (Intel Xeon).", "Together these used 77 vCPU-hours."]}}